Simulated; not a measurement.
{"formula": "CsKSe", "space_group": "Pnma", "property": "Bader charges", "method": {"name": "r²SCAN+rVV10, with Bader's analysis of the density", "program": "our DFT code", "known_error": "In our tests on over 100 crystals, our DFT code's and VASP's mean charges of an element differed by 0.01 e in the median, and by about 0.3 e at most, in perchlorates, where our DFT code's match a calculation with all the electrons."}, "notes": ["A Bader charge is not an oxidation state: in a salt it's usually smaller, and in an alloy it also counts how the atoms share the space.", "Our own script averages the atoms' charges, and gives any maximum of the density on a bond between two like atoms of a non-metal or metalloid to those atoms.", "The remaining notes are on the crystal's structure and ground state.", "The gap in r²SCAN+rVV10 is typically 20 to 30% too narrow, by our tests."], "values": {"mean_charges_e": {"Cs": 0.73, "K": 0.77, "Se": -1.5}, "mean_basin_volumes_Å3": {"Cs": 41.1, "K": 22.4, "Se": 49.2}}, "structure": {"cell": {"a": 8.775, "b": 5.34, "c": 9.617}, "sites": [["Cs", "4c", 0.0139, 0.25, 0.1858], ["K", "4c", 0.1499, 0.25, 0.5781], ["Se", "4c", 0.2768, 0.25, 0.8968]], "relaxed_in": "r²SCAN+rVV10", "starting_structure": "a calculated one from the Open Quantum Materials Database"}, "ground_state": {"method": "r²SCAN+rVV10", "program": "our DFT code", "energy_above_hull_meV_per_atom": 0, "magnetic_order": "none"}, "run_times": {"this_property": ["Our DFT code, r²SCAN+rVV10 single point with Bader charges (12 atoms, 90 k-points): 47 s on 4 vCPUs (Intel Xeon)."]}}